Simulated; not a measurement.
{"material": "amorphous SiO₂/largely crystalline HfO₂ with an oxide layer of 50% Ba and 50% Nd", "family": "dipole layers between amorphous silica and largely crystalline hafnia", "design": {"dopant": "Ba", "codopant": "Nd", "share": 50}, "added_cations_1e14_per_cm2": {"Ba": 3.63, "Nd": 3.63}, "method": "Learned potentials made this structure. NEP89 quenched the two films, and PET-MAD relaxed them, and then, with every mass set to 25 u, melted the middle of the stack at 5000 K, held it at 3200 K for 4.5 ps, cooled it to 1400 K in 9 ps and then to 100 K, and relaxed it. r²SCAN in our DFT code at 500 eV (PAW, Γ point, dipole correction) then relaxed it for up to 12 steps, towards 0.12 eV/Å. Atoms tagged 0 stayed where the potentials put them, and those tagged 2 moved as one body. The undoped stacks' and crystalline oxides' values were calculated beforehand in our DFT code, with the same PAW files. A threshold shift is the vacuum step of a blank, which is the same stack with a layer of HfO₂, less this stack's. The learned potential is poor for open 4f shells, so it melted La in place of Nd, and only the DFT relaxation tells the two apart. There Nd is trivalent, with its 4f electrons held in the core, so their levels are left out of the gap.", "check_against_measurements": "This method missed its check: for six elements, differences between mean shifts were 0.32 V off, where 0.25 was allowed and predicting no change gives 0.44. That supports a large change's direction, and not its size. The other quantities are unchecked. No measured shift was compared for Ba. No measured shift was compared for Nd.", "limits": "There is no silicon channel, gate metal or fixed charge, and the layer was put at the interface by hand. The potentials have no explicit long-range electrostatics. PET-MAD's energies favour large dipoles more than r²SCAN's do, so it probably exaggerates differences between layers. The slab's free faces can set its gap. The melt's height is fixed by an assumed volume for each oxide, which the added thickness mostly repeats.", "note": "This is one small glass. Its step scatters from glass to glass by 0.6 to 1.2 V, depending on the layer, so only the mean of many is a prediction. A state's shares are as our DFT code divides it among the atoms, and another division would give other shares.", "caution": "Some of these results are doubtful; see the notes after them.", "zero_of_the_shifts": "The blank only adds HfO₂ to HfO₂, which should shift nothing, yet its vacuum step lies 0.26 ± 0.05 V from that of the stack with no layer, for an unknown cause. So the zero of these shifts is unsure by about that much, and those from the blank were mostly more negative than the measured ones.", "threshold_shift_of_all_cells_V": {"mean": -1.04, "standard_error": 0.076, "cells": 128, "mean_from_the_stack_with_no_layer": -0.775}, "r2SCAN": {"vacuum_step_hafnia_less_silica_eV": 1.152, "slab_gap_eV": 3.13, "highest_filled_state_shares": {"Si": 0.0, "O": 0.96, "Hf": 0.04, "Nd": 0.0, "Ba": 0.0}, "lowest_empty_state_shares": {"Si": 0.25, "O": 0.72, "Hf": 0.0, "Nd": 0.02, "Ba": 0.01}, "threshold_shift_V": -3.173, "largest_force_left_eV_per_angstrom": 1.162, "dopants": {"Ba": {"effective_coordination_number": 5.0, "oxygen_bond_angstrom": 2.659, "share_of_its_oxygens_on_Si": 0.38, "share_of_its_oxygens_on_Hf": 0.62}, "Nd": {"effective_coordination_number": 4.7, "oxygen_bond_angstrom": 2.339, "share_of_its_oxygens_on_Si": 0.44, "share_of_its_oxygens_on_Hf": 0.61}}, "Si_O_Si_bridges": 43, "oxygens_on_one_Si": 10, "O_O_bonds": 0}, "structure_from_the_learned_potentials": {"cell_angstrom": [10.5, 10.5, 30.0], "elements": "Si O O Si O O Si O O O O O O O O O O O Si Si O Si O O O O Si Si O O Si O O Si Si O Si O Si Si O O O O Si Si O O O O O O O Si Si O O O Si Si Si O O Si O O O Si O O O Si O Hf Hf O Hf O O O Hf O O Hf O O O O O O Hf Hf Hf O O O O Hf O Hf Hf O O Hf Hf O O Hf O Hf Hf O Hf O Hf O Hf O O O O O Hf O O Hf O O O Hf O O O O O O O O O O O Hf O Hf O Nd O O Nd Ba Ba O O Ba O O O Nd Nd Ba O O", "tags": "110110010111001001101111011001000100010100000111100100100011011010001010111222122112212221121211222211121221122221121111221122121121211221221112111111111111111111", "positions_angstrom": [[5.385, 10.136, 11.25], [3.059, 6.582, 10.091], [6.627, 9.704, 5.624], [1.075, 1.758, 12.039], [9.113, 6.218, 12.065], [6.718, 4.893, 7.818], [4.509, 2.993, 8.531], [5.884, 2.962, 9.421], [7.6, 8.615, 7.916], [10.237, 8.427, 12.83], [4.841, 4.0, 13.478], [6.75, 9.648, 10.392], [5.556, 5.339, 5.481], [1.045, 4.351, 6.142], [4.197, 9.897, 10.138], [8.348, 3.036, 8.482], [1.243, 9.675, 5.755], [7.742, 4.562, 10.399], [1.569, 6.218, 10.697], [0.204, 8.68, 6.532], [6.161, 5.616, 14.838], [0.947, 9.452, 12.337], [3.372, 2.707, 15.436], [0.357, 6.968, 9.909], [4.457, 6.346, 7.601], [1.174, 9.25, 10.712], [6.28, 4.755, 13.431], [7.862, 9.688, 6.701], [9.864, 2.401, 6.445], [1.394, 4.644, 10.515], [4.021, 10.445, 8.641], [7.293, 3.114, 6.033], [2.915, 6.08, 5.508], [1.072, 3.155, 10.091], [3.371, 5.82, 8.663], [4.822, 3.277, 6.952], [7.117, 3.914, 9.062], [10.398, 2.731, 11.255], [1.555, 5.878, 6.397], [7.742, 5.968, 11.233], [3.652, 4.265, 9.081], [3.831, 10.454, 5.52], [1.917, 5.953, 7.979], [3.85, 1.557, 8.73], [6.113, 4.17, 6.48], [1.904, 2.146, 15.021], [7.438, 7.108, 10.122], [1.33, 6.471, 12.288], [5.252, 9.339, 12.633], [1.891, 1.73, 6.374], [5.171, 9.845, 7.659], [5.684, 1.183, 11.616], [8.015, 0.734, 7.19], [0.844, 2.901, 6.878], [10.372, 6.783, 12.992], [9.223, 9.119, 6.023], [2.683, 10.059, 7.805], [0.941, 3.118, 8.491], [0.15, 8.558, 9.682], [7.67, 8.613, 9.557], [2.395, 0.167, 6.319], [6.519, 5.968, 12.295], [10.234, 6.35, 14.508], [8.362, 2.306, 7.011], [1.918, 2.104, 13.346], [4.749, 7.971, 5.602], [0.517, 7.113, 6.14], [4.431, 6.442, 5.986], [9.151, 9.044, 10.074], [0.293, 8.938, 8.139], [0.704, 3.182, 15.329], [5.069, 9.499, 6.06], [4.938, 7.595, 20.581], [6.097, 1.983, 20.502], [6.282, 9.644, 17.14], [3.679, 9.136, 22.7], [4.796, 7.387, 22.988], [6.161, 0.384, 24.461], [6.054, 2.895, 15.719], [3.677, 5.641, 22.7], [4.794, 0.386, 22.986], [7.41, 3.648, 13.121], [5.167, 7.628, 17.171], [7.46, 9.13, 24.089], [3.679, 2.138, 22.698], [4.93, 4.483, 17.54], [8.929, 5.633, 22.7], [6.205, 2.13, 22.502], [8.604, 0.38, 24.511], [8.682, 3.447, 16.961], [4.496, 4.442, 15.563], [2.211, 9.134, 24.093], [1.1, 5.522, 20.328], [3.355, 3.888, 24.512], [2.909, 5.82, 19.171], [5.101, 2.162, 18.69], [8.604, 3.879, 24.51], [4.794, 3.889, 22.986], [8.608, 7.382, 24.517], [7.456, 2.129, 24.087], [3.992, 7.575, 18.794], [0.105, 5.298, 18.509], [10.148, 9.621, 18.631], [2.208, 2.136, 24.088], [6.069, 9.306, 20.382], [0.912, 3.887, 24.462], [8.93, 9.13, 22.7], [6.676, 3.053, 17.59], [2.386, 2.644, 18.511], [10.048, 7.382, 22.992], [10.044, 3.881, 22.987], [0.959, 9.125, 22.509], [7.459, 5.631, 24.089], [2.308, 8.59, 18.723], [0.881, 9.257, 20.104], [3.36, 7.389, 24.519], [1.126, 2.112, 20.286], [0.293, 7.357, 20.722], [7.509, 8.843, 15.85], [4.905, 0.409, 20.922], [6.207, 9.128, 22.505], [6.167, 7.382, 24.462], [3.782, 3.89, 19.234], [2.254, 3.834, 20.683], [6.162, 3.885, 24.46], [2.208, 5.637, 24.092], [10.191, 0.412, 20.868], [0.955, 2.13, 22.504], [4.998, 3.695, 20.822], [8.734, 0.417, 19.241], [6.206, 5.632, 22.504], [4.845, 10.413, 15.921], [0.956, 5.63, 22.506], [10.188, 2.017, 18.814], [7.433, 0.31, 20.75], [3.354, 0.388, 24.511], [8.928, 2.129, 22.696], [7.409, 9.052, 18.876], [0.917, 7.381, 24.467], [0.913, 0.386, 24.462], [7.682, 0.782, 13.637], [9.167, 3.867, 18.913], [2.127, 0.426, 19.996], [10.044, 0.381, 22.987], [4.838, 9.605, 18.734], [7.957, 1.906, 11.814], [0.178, 0.44, 12.348], [10.189, 3.973, 20.774], [3.099, 0.554, 17.803], [7.556, 6.524, 16.964], [7.612, 8.661, 13.456], [2.232, 9.396, 13.203], [7.757, 2.415, 19.472], [3.827, 8.138, 14.591], [7.418, 0.869, 17.493], [7.377, 4.734, 18.695], [2.044, 1.979, 10.721], [0.881, 5.193, 16.22], [5.326, 1.434, 14.115], [9.372, 1.234, 15.784], [1.638, 0.764, 15.781], [2.975, 5.723, 15.587]]}, "structure_after_r2SCAN": {"cell_angstrom": [10.5, 10.5, 30.0], "elements": "Si O O Si O O Si O O O O O O O O O O O Si Si O Si O O O O Si Si O O Si O O Si Si O Si O Si Si O O O O Si Si O O O O O O O Si Si O O O Si Si Si O O Si O O O Si O O O Si O Hf Hf O Hf O O O Hf O O Hf O O O O O O Hf Hf Hf O O O O Hf O Hf Hf O O Hf Hf O O Hf O Hf Hf O Hf O Hf O Hf O O O O O Hf O O Hf O O O Hf O O O O O O O O O O O Hf O Hf O Nd O O Nd Ba Ba O O Ba O O O Nd Nd Ba O O", "tags": "110110010111001001101111011001000100010100000111100100100011011010001010111222122112212221121211222211121221122221121111221122121121211221221112111111111111111111", "positions_angstrom": [[5.321, 10.108, 11.193], [3.033, 6.538, 10.104], [6.627, 9.704, 5.624], [0.639, 1.824, 12.017], [9.107, 6.329, 12.014], [6.718, 4.893, 7.818], [4.509, 2.993, 8.531], [5.894, 2.949, 9.411], [7.6, 8.615, 7.916], [10.361, 8.469, 12.847], [4.835, 3.917, 13.178], [6.725, 9.749, 10.321], [5.556, 5.339, 5.481], [1.045, 4.351, 6.142], [4.147, 9.8, 10.088], [8.348, 3.036, 8.482], [1.243, 9.675, 5.755], [7.684, 4.631, 10.381], [1.526, 6.207, 10.703], [0.204, 8.68, 6.532], [5.88, 5.52, 14.803], [0.954, 9.576, 12.29], [3.006, 2.659, 14.932], [0.355, 6.997, 9.898], [4.457, 6.346, 7.601], [1.182, 9.301, 10.673], [6.212, 4.755, 13.393], [7.862, 9.688, 6.701], [9.864, 2.401, 6.445], [1.22, 4.656, 10.497], [4.021, 10.445, 8.641], [7.293, 3.114, 6.033], [2.915, 6.08, 5.508], [0.882, 3.172, 10.091], [3.371, 5.82, 8.663], [4.822, 3.277, 6.952], [7.117, 3.914, 9.062], [10.058, 2.701, 11.031], [1.555, 5.878, 6.397], [7.7, 6.028, 11.258], [3.652, 4.265, 9.081], [3.831, 10.454, 5.52], [1.917, 5.953, 7.979], [3.85, 1.557, 8.73], [6.113, 4.17, 6.48], [1.443, 2.3, 15.006], [7.365, 7.176, 10.148], [1.322, 6.46, 12.294], [5.245, 9.275, 12.542], [1.891, 1.73, 6.374], [5.171, 9.845, 7.659], [5.419, 1.177, 11.537], [8.015, 0.734, 7.19], [0.844, 2.901, 6.878], [10.366, 6.828, 12.994], [9.223, 9.119, 6.023], [2.683, 10.059, 7.805], [0.941, 3.118, 8.491], [0.14, 8.583, 9.692], [7.648, 8.658, 9.563], [2.395, 0.167, 6.319], [6.477, 6.027, 12.309], [10.12, 6.437, 14.503], [8.362, 2.306, 7.011], [0.975, 2.391, 13.406], [4.749, 7.971, 5.602], [0.517, 7.113, 6.14], [4.431, 6.442, 5.986], [9.136, 9.059, 10.061], [0.293, 8.938, 8.139], [0.499, 3.418, 15.618], [5.069, 9.499, 6.06], [4.287, 7.444, 20.319], [5.486, 1.825, 20.241], [5.726, 9.529, 16.926], [3.052, 8.996, 22.426], [4.169, 7.248, 22.715], [5.534, 0.245, 24.187], [5.614, 2.702, 15.472], [3.05, 5.501, 22.426], [4.167, 0.247, 22.712], [7.513, 3.834, 13.158], [4.62, 7.493, 16.961], [6.832, 8.99, 23.815], [3.052, 1.999, 22.424], [4.356, 4.287, 17.236], [8.302, 5.494, 22.426], [5.578, 1.991, 22.228], [7.976, 0.241, 24.237], [8.047, 3.419, 16.757], [4.149, 4.35, 15.232], [1.584, 8.995, 23.819], [0.47, 5.384, 20.08], [2.728, 3.748, 24.238], [2.241, 5.671, 18.67], [4.503, 1.984, 18.413], [7.976, 3.739, 24.236], [4.166, 3.749, 22.712], [7.981, 7.242, 24.243], [6.829, 1.99, 23.813], [3.406, 7.452, 18.516], [-0.563, 5.252, 18.285], [9.536, 9.435, 18.359], [1.581, 1.997, 23.814], [5.474, 9.147, 20.141], [0.285, 3.747, 24.188], [8.303, 8.99, 22.426], [6.082, 2.958, 17.371], [1.824, 2.424, 18.316], [9.42, 7.242, 22.718], [9.416, 3.742, 22.713], [0.332, 8.986, 22.235], [6.832, 5.491, 23.815], [1.712, 8.475, 18.366], [0.281, 9.116, 19.828], [2.733, 7.249, 24.245], [0.543, 1.968, 20.016], [-0.292, 7.232, 20.447], [6.743, 8.63, 15.523], [4.305, 0.249, 20.648], [5.58, 8.988, 22.231], [5.54, 7.242, 24.189], [3.184, 3.723, 18.942], [1.661, 3.749, 20.383], [5.535, 3.745, 24.187], [1.581, 5.497, 23.818], [9.594, 0.267, 20.582], [0.328, 1.991, 22.23], [4.374, 3.539, 20.528], [8.161, 0.282, 18.966], [5.579, 5.492, 22.23], [4.28, 10.336, 15.763], [0.329, 5.491, 22.233], [9.581, 1.896, 18.55], [6.824, 0.16, 20.446], [2.727, 0.248, 24.237], [8.301, 1.99, 22.423], [6.82, 8.845, 18.62], [0.29, 7.242, 24.194], [0.286, 0.247, 24.188], [7.333, 0.834, 13.554], [8.551, 3.756, 18.691], [1.528, 0.26, 19.761], [9.417, 0.241, 22.713], [4.267, 9.456, 18.484], [7.559, 2.075, 11.842], [-0.059, 0.396, 12.221], [9.601, 3.84, 20.513], [2.555, 0.375, 17.618], [7.245, 6.548, 16.993], [7.653, 8.807, 13.38], [2.274, 9.76, 13.081], [7.145, 2.283, 19.202], [3.804, 7.977, 14.383], [6.944, 0.689, 17.213], [6.756, 4.63, 18.514], [1.805, 2.057, 10.872], [0.724, 5.464, 16.299], [4.816, 1.229, 13.987], [8.954, 1.46, 15.625], [1.169, 0.885, 15.693], [2.704, 5.683, 15.226]]}, "notes_on_the_results": {"known_limit": "Where our DFT code holds a lanthanide's 4f shell in the core, it uses pslibrary's PAW files with an added f projector. That projector was set by agreement with VASP, so a repeat in VASP isn't wholly independent. "}, "run_times": ["melt and quench of 2 cells with the learned potential PET-MAD, 64 runs (162 atoms): 2,136 to 4,537 s each on 4 vCPUs (AMD EPYC, Intel Xeon).", "r²SCAN relaxation in our DFT code, 128 runs (162 atoms): 134 to 1,223 s each on 16 vCPUs (AMD EPYC, Intel Xeon).", "HSE06 single point in our DFT code, 4 runs (162 atoms): 414 to 756 s each on 16 vCPUs (AMD EPYC, Intel Xeon)."]}